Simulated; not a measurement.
{"formula": "Ca3GeTe4", "space_group": "Pmn2_1", "property": "band gap", "method": {"name": "HSE06, without phonons or spin–orbit coupling, but for the values that name the coupling", "program": "dft", "known_error": "In our tests on 150 semiconductors to which it gave 1 to 4 eV, HSE06 missed the measured gap by 0.3 eV on average, and was up to about 1 eV too narrow in ionic ones."}, "notes": ["The change that spin–orbit coupling makes to the gap is from HSE06 made self-consistent with it.", "In our tests on 16 gaps under 4 eV, HSE06 with the coupling was 0.2 eV narrower than measured on average, and it can be 1 eV narrower in an ionic crystal.", "Coordinates of k are in the reciprocal axes of the conventional cell."], "structure": {"cell": {"a": 12.582, "b": 6.309, "c": 6.31}, "sites": [["Ca", "2a", 0, 0.2454, 0], ["Ca", "4b", 0.25, 0.2491, 0.4967], ["Ge", "2a", 0, 0.7849, 0.5355], ["Te", "2a", 0, 0.2264, 0.5021], ["Te", "2a", 0, 0.7479, 0.977], ["Te", "4b", 0.2441, 0.7497, 0.4975]], "relaxed_in": "r²SCAN+rVV10", "starting_structure": "a calculated one from the Alexandria database"}, "values": {"band_gap_eV": 2.03, "gap_type": "direct", "valence_top_at": "zone-boundary point k = (0, 0.5, 0.5)", "conduction_bottom_at": "zone-boundary point k = (0, 0.5, 0.5)", "least_direct_gap_eV": 2.03, "band_gap_with_spin_orbit_eV": 1.87, "gap_type_with_spin_orbit": "indirect", "least_direct_gap_with_spin_orbit_eV": 2.0}, "ground_state": {"method": "r²SCAN+rVV10", "program": "dft", "energy_above_hull_meV_per_atom": 38, "band_gap_eV": 1.75, "band_gap_with_spin_orbit_eV": 1.55, "magnetic_order": "none"}, "run_times": {"this_property": ["HSE06 single point with band energies, 2 runs (16 atoms): 16 s (8 k-points, bands at 1 k-point) and 33 s (18 k-points, bands at 6 k-points) on 16 vCPUs (AMD EPYC).", "HSE06+SOC single point with band energies (16 atoms, 8 k-points, bands at 1 k-point): 88 s on 32 vCPUs (AMD EPYC).", "Together these used 60 vCPU-minutes."]}}